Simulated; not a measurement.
{"formula": "SrLaMnRuO6", "space_group": "Pc", "property": "electric field gradients and quadrupole couplings", "method": {"name": "r²SCAN+U (U = 1.7 eV on Mn)", "program": "dft", "known_error": "In our tests on 74 crystals, none a known magnet or with a U, 83 quadrupole couplings lay typically 10% from the measured ones, but small ones can be far off, and in four salts with nearly degenerate d orbitals Fe's Mössbauer splittings were mostly 1.6 to 3 times too large."}, "notes": ["The gradients are for atoms at rest. Vzz is the tensor's principal value of largest size. A coupling is the size of eQVzz/h, for the isotope's tabulated quadrupole moment Q (Stone, IAEA, INDC(NDS)-0833, 2021). A site's number counts its element's sites in the structure's order.", "The gradients are those of the magnetic state, whose order, uneven filling of the orbitals or slight distortion can give a site a gradient or an asymmetry that the structure's symmetry forbids. Where it makes a site's atoms differ, the largest is given. An NQR line leaves out the hyperfine field of that order, which would split it.", "The remaining notes are on the crystal's structure and ground state.", "r²SCAN+U can choose the wrong magnetic order, or give one to a crystal that really has none."], "caution": "The crystal's structure or ground state is in some doubt; see the notes after the results.", "values": {"sites": {"Sr": {"Vzz_1e21_V_per_m2": -4.5, "asymmetry": 0.65, "isotope": "87Sr", "quadrupole_coupling_size_MHz": 33.2, "highest_NQR_line_MHz": 5.34}, "La": {"Vzz_1e21_V_per_m2": -10.0, "asymmetry": 0.47, "isotope": "139La", "quadrupole_coupling_size_MHz": 49.8, "highest_NQR_line_MHz": 10.4}, "Mn": {"Vzz_1e21_V_per_m2": -0.46, "asymmetry": 0.68, "Vzz_axis": "towards a neighbouring O", "isotope": "55Mn", "quadrupole_coupling_size_MHz": 3.63, "highest_NQR_line_MHz": 1.01}, "Ru": {"Vzz_1e21_V_per_m2": 1.03, "asymmetry": 0.72, "isotope": "101Ru", "quadrupole_coupling_size_MHz": 11.4, "highest_NQR_line_MHz": 3.16}, "O1": {"Vzz_1e21_V_per_m2": 6.69, "asymmetry": 0.39, "isotope": "17O", "quadrupole_coupling_size_MHz": 4.14, "highest_NQR_line_MHz": 1.21}, "O2": {"Vzz_1e21_V_per_m2": 6.54, "asymmetry": 0.19, "isotope": "17O", "quadrupole_coupling_size_MHz": 4.05, "highest_NQR_line_MHz": 1.21}, "O3": {"Vzz_1e21_V_per_m2": 6.94, "asymmetry": 0.41, "isotope": "17O", "quadrupole_coupling_size_MHz": 4.3, "highest_NQR_line_MHz": 1.25}, "O4": {"Vzz_1e21_V_per_m2": 6.48, "asymmetry": 0.14, "isotope": "17O", "quadrupole_coupling_size_MHz": 4.01, "highest_NQR_line_MHz": 1.2}, "O5": {"Vzz_1e21_V_per_m2": 6.87, "asymmetry": 0.28, "isotope": "17O", "quadrupole_coupling_size_MHz": 4.25, "highest_NQR_line_MHz": 1.26}, "O6": {"Vzz_1e21_V_per_m2": 6.45, "asymmetry": 0.24, "isotope": "17O", "quadrupole_coupling_size_MHz": 3.99, "highest_NQR_line_MHz": 1.18}}}, "structure": {"cell": {"a": 5.606, "b": 5.678, "c": 9.703, "beta": 125.18}, "sites": [["Sr", "2a", 0, 0.2169, 0], ["La", "2a", 0.4856, 0.2944, 0.5011], ["Mn", "2a", 0.7441, 0.2431, 0.2506], ["Ru", "2a", 0.2433, 0.2474, 0.7494], ["O", "2a", 0.0055, 0.4575, 0.7849], ["O", "2a", 0.0916, 0.0359, 0.2912], ["O", "2a", 0.4114, 0.479, 0.2087], ["O", "2a", 0.4838, 0.0504, 0.7069], ["O", "2a", 0.5508, 0.2733, 0.99], ["O", "2a", 0.9175, 0.2344, 0.5079]], "relaxed_in": "r²SCAN+U (U = 1.7 eV on Mn)", "starting_structure": "a calculated one from the Materials Project"}, "ground_state": {"method": "r²SCAN+U", "program": "dft", "energy_above_hull_meV_per_atom": 0, "magnetic_order": "ferrimagnetic"}, "notes_on_the_results": {"notes": ["By Löwdin's projections, Mn's d orbitals hold 5.18 electrons, and dxy + dx²−y² − (dxz + dyz)/2 − dz² is 0.00, with z along the axis of Vzz. These counts move charge from anions to cations, so they compare only between sites with like neighbours, and to about 0.03 electron. A positive imbalance makes Vzz more positive, but uneven p orbitals, which aren't counted, often outweigh it.", "The remaining notes are on the crystal's structure and ground state.", "The electrons with a U may settle in several states, and this is the lowest that a search found in this cell.", "The crystal has moments on Ru, which has no U, and in our tests on such compounds the gap in r²SCAN+U was typically a third of HSE06's.", "The ground state leaves out spin–orbit coupling, which is strong on Ru, and can change or remove the moments, and with them the order and any gap."]}, "run_times": {"this_property": ["r²SCAN+U single point with electric field gradients (20 atoms, 160 k-points, spin-polarised): 70 s on 16 vCPUs (AMD EPYC).", "r²SCAN+U single point (20 atoms, 160 k-points, spin-polarised): 87 s on 16 vCPUs (AMD EPYC).", "Together these used 42 vCPU-minutes."]}}